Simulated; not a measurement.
{"formula": "In7GaP8", "space_group": "F-43m", "property": "point defect", "of": {"defect": "Ga on In's site", "site": ["In", "4a", 0, 0, 0]}, "method": {"name": "r²SCAN+rVV10 supercell at one k-point, searched from several starting structures in PBEsol, corrected for its size, and set against HSE06's band edges", "program": "VASP 6.6.1, with our DFT code for the band edges and the permittivity, and pydefect 0.10.1 for the correction", "known_error": "This sort of defect wasn't checked systematically, but donors' levels deeper than 0.1 eV were 0.4 eV from measured ones on average, and anion vacancies' 0.6 eV; formation energies were 0.5 eV off for Schottky and Frenkel pairs, nearly all in halides, and a like calculation of neutral oxygen vacancies was 0.8 eV off."}, "notes": ["An electron that might trap itself beside it wasn't sought. Only the nearest neighbours are listed, so longer bonds may be left out."], "caution": "Some of these results are doubtful; see the notes after them.", "values": {"host_band_gap_eV": 1.41, "stable_charges": [0], "transition_levels": [], "formation_energy_with_fermi_level_at_valence_band_top_eV": {"0": 0.02}, "formation_energy_with_fermi_level_in_mid_gap_eV": 0.02, "growth_for_these_energies": {"favours_the_defect": "most", "chemical_potentials_from_elements_at_0_K_eV": {"Ga": -1.03, "In": -0.7}, "in_equilibrium_with": ["the phases into which the crystal would decompose, in its place", "solid GaP from the Materials Project"]}}, "structure": {"cell": {"a": 11.661}, "sites": [["In", "4a", 0, 0, 0], ["In", "24g", 0.0004, 0.25, 0.25], ["Ga", "4b", 0.5, 0.5, 0.5], ["P", "16e", 0.3804, 0.3804, 0.3804], ["P", "16e", 0.875, 0.875, 0.875]], "relaxed_in": "r²SCAN+rVV10", "starting_structure": "an ordered model of a disordered alloy, made by putting other elements into a structure from the Materials Project or the Crystallography Open Database and relaxing it with the learned potential PET-OMat"}, "ground_state": {"method": "r²SCAN+rVV10", "program": "our DFT code", "energy_above_hull_meV_per_atom": 14, "magnetic_order": "none"}, "notes_on_the_results": {"notes": ["Charges from +2 to −2 were calculated, in a supercell of 64 atoms whose images lie 11.7 Å apart. There, at one mean-value k-point, away from Γ, VASP relaxed 16 defect structures with PBEsol, and then, with r²SCAN+rVV10, the best at each charge that the defect held. A relaxation stops, often at its first step in the second functional, once it is predicted to gain under 4 meV more in the first or 8 meV in the second, and that gain is counted. One that runs out of steps may have up to 50 meV left. The size correction (after Kumagai and Oba) uses a static permittivity of 12.5. Of two sites it is on the one that is lowest at a charge of 0, by 0.13 eV in PBEsol. Its other charges were started only there, and on another site its levels may differ.", "Aligned by the mean electrostatic potential, HSE06's valence-band top lies 0.23 eV below r²SCAN+rVV10's, and its conduction-band bottom 0.16 eV above r²SCAN+rVV10's, whose gap is 1.02 eV with the supercell's settings. Unless it is said below, a deep level stays put while those edges move, so its depth changes by that edge's shift.", "The defect is neutral at every Fermi level, with no level in the gap.", "At a charge of 0, it has 4 P at 2.37 Å, where In had 4 P at 2.52 Å.", "These energies put the crystal 14 meV per atom above its competing phases of other formulas, which is within the functional's error, so it is taken as level with them, which narrows the chemical potentials' range or fixes them.", "With the Fermi level at the valence-band top, the formation energy is 1.51 eV at a charge of +2. By these runs that charge is never stable, and in a larger cell the defect may not keep it.", "The remaining notes are on the crystal's structure and ground state.", "At its size, the gap in r²SCAN+rVV10 is typically 20 to 40% too narrow, by our tests, and can be under half the real one."]}, "run_times": {"this_property": ["Our DFT code, r²SCAN single point, 2 runs (16 atoms): 5 s (3×3×3 k-mesh) and 8 s (5×5×5 k-mesh) on 4 vCPUs (AMD EPYC).", "Our DFT code, r²SCAN single point with band energies, 3 runs (16 atoms): from 6 s (3×3×3 k-mesh, bands at 2 k-points) to 12 s (3×3×3 k-mesh, bands at 22 k-points) on 4 vCPUs (AMD EPYC), summing to 28 s.", "Our DFT code, HSE06 single point (16 atoms, 4×4×4 k-mesh): 46 s on 16 vCPUs (AMD EPYC).", "Our DFT code, r²SCAN DFPT Γ-point phonons, permittivity and Born charges with their ground state (16 atoms, 4×4×4 k-mesh, 6×6×6 k-mesh for the density and further k-points of its own for the field's response): 83 s on 16 vCPUs (AMD EPYC).", "pydefect, finite-size charge corrections, 14 runs: 2 to 3 s each on 4 vCPUs (AMD EPYC), summing to 31 s.", "Its runs, timed or not, include those on the perfect crystal, and any on an element, but not those behind its hull of competing phases."]}}